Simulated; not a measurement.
{"formula": "Cs3Na2UCl9", "space_group": "P-3m1", "property": "refractive index and optical absorption", "method": {"name": "r²SCAN+U by independent particles, moved to HSE06's gap, without excitons, local fields, phonons or spin–orbit coupling", "program": "dft", "known_error": "We have no test on magnets, and in our tests on 54 other crystals with direct gaps over 1.2 eV, it missed the refractive index measured below the gap by 3% on average."}, "notes": ["In a magnet one shift for all transitions is crude, and those within an ion's own shell, which colour many such crystals, are missing. Its magnetic order, with its orbitals, has less symmetry than the given structure, and so adds to any difference between polarisations. Domains, or warmth, would average that part out. With uranium, spin–orbit coupling could lower the edge by anything from almost nothing to about 1.2 eV, and no value from this spectrum is corrected for that. If p, d or f levels of uranium form a band edge, spin–orbit coupling mixes them, which can brighten a weak or forbidden transition, though not one that parity forbids, and can shrink the spread between polarisations. r²SCAN+U misplaces the f levels of uranium, so the transitions from or to them are unreliable.", "Spin–orbit coupling, which is left out, splits a partly filled f shell, and may change the gap and this spectrum markedly.", "The onsets share the error of HSE06's gap. We have no test on such magnets, and in our tests on four magnetic dioxides of actinides HSE06 missed the measured gap by 0.3 eV on average.", "The remaining notes are on the crystal's structure and ground state.", "The ground state's moments on uranium are the spins alone, without the orbital moments that spin–orbit coupling brings. The real moments on uranium, and their order, may be quite different, or they may vanish.", "In our tests on UO₂, CeO₂ and CeF₃, the gap in r²SCAN+U was about 1 to 3 eV too narrow (against the measured gaps in Chen and Kaltsoyannis, J. Phys. Chem. C 126, 11426, 2022; Lukens et al., Chemical Science, 2023; and Itoh et al., Journal of Luminescence, 2009).", "With spin–orbit coupling a gap in r²SCAN+U is usually too narrow, so it needn't be nearer the real one than the gap without.", "r²SCAN+U can choose the wrong magnetic order, or give one to a crystal that really has none."], "caution": "Some of these results are doubtful; see the notes after them.", "structure": {"cell": {"a": 7.661, "c": 9.554}, "sites": [["Cs", "1a", 0, 0, 0], ["Cs", "2d", "1/3", "2/3", 0.2784], ["Na", "2d", "1/3", "2/3", 0.8507], ["U", "1b", 0, 0, 0.5], ["Cl", "3e", 0.5, 0, 0], ["Cl", "6i", 0.1625, 0.8375, 0.6577]], "relaxed_in": "r²SCAN+U (U = 1 eV on uranium)", "starting_structure": "a calculated one from the Alexandria database"}, "values": {"refractive_index_at_long_wavelengths": 1.64, "electronic_permittivity": 2.69, "refractive_index_at_589_nm": 1.67, "refractive_index_at_589_nm_by_polarisation": {"across c": 1.66, "along c": 1.67}, "birefringence_at_long_wavelengths": 0.01, "birefringence_at_589_nm": 0.012, "abbe_number": 38, "onset_of_direct_absorption_at_1_per_μm_eV": 3.94, "onset_above_band_gap_eV": 0.74, "onset_of_direct_absorption_at_10_per_μm_eV": 5.74, "direct_absorption_at_589_nm_per_μm": 0, "efficiency_of_an_ideal_solar_cell_0.5_μm_thick_by_direct_absorption_percent": 0.5}, "ground_state": {"method": "r²SCAN+U", "program": "dft", "energy_above_hull_meV_per_atom": 25, "magnetic_order": "ferromagnetic", "kind_of_order_is_decided_in_this_method": false}, "notes_on_the_results": {"notes": ["Every transition is moved up by 1.37 eV, which makes the least direct gap 3.29 eV, as in HSE06. The band gap in HSE06 is 3.20 eV, and without phonons nothing is absorbed between the two.", "The transition across r²SCAN+U's least direct gap, at M, is forbidden or nearly so: its Kane energy 2|p|²/m is under 0.01 eV. No transition at that point up to 3.0 eV higher has a mean Kane energy of 1 eV.", "Direct absorption that is under 1 per μm, but can still matter in a thick piece, begins at the least direct gap of 3.29 eV.", "Some polarisation reaches 1 per μm at 3.39 eV, but from 3.41 to 3.91 eV none does, and only at 3.96 eV do they all. By axis, it is first reached at 3.95 eV across c and 3.92 eV along c. In between, the strongest absorption falls back to 0.15 per μm, at 3.58 eV.", "Up to 10 eV, the mean ε₂, smoothed by 0.1 eV, has peaks of 0.40 at 5.0 eV, 1.1 at 5.9 eV, 0.99 at 6.9 eV and 2.6 at 8.1 eV.", "Sunlight (AM1.5G) offers 1.1 mA/cm² above the band gap of 3.20 eV, of which a film 500 nm thick on a mirror, with no reflection at its front, absorbs 0.2 by direct transitions. With only the radiative loss of a perfect absorber with that gap, a film's efficiency would be 0.5%.", "The order of its spins splits polarisations that the given structure makes alike, so the spread of the onsets is unsure, and the birefringence may owe something to that order.", "A weaker band lies below the main absorption, and the onset at 1 per μm may be either's.", "The remaining notes are on the crystal's structure and ground state.", "The magnetic order is undecided, since the lowest states are too close to rank with confidence. The spins lie 7.7 Å or more apart and hardly couple, so they would be paramagnetic at all but the lowest temperatures.", "The gap depends on the order: in r²SCAN+U and on the same k-points, another state, with opposed spins and no net moment, has a gap that is 0.05 eV wider.", "An order of the f orbitals shifts atoms by up to 0.01 Å, which is averaged out in the structure that is given."]}, "run_times": {"this_property": ["HSE06 single point with band energies, 2 runs (15 atoms, 18 k-points, bands at 6 k-points, spin-polarised): 7.6 to 7.8 min each on 16 vCPUs (Intel Xeon).", "PBEsol+U single point, 2 runs (15 atoms, 9 k-points, spin-polarised): 17 to 25 s each on 4 vCPUs (Intel Xeon).", "PBEsol+U search for the lowest filling of the orbitals (15 atoms, 9 k-points, spin-polarised, light settings): 1.7 min on 4 vCPUs (Intel Xeon).", "r²SCAN+U single point with independent-particle optics, 2 runs (15 atoms, 128 k-points, spin-polarised): 1.8 min (1 k-point for the optics, 42 empty bands) and 16 min (96 empty bands, k·p interpolation between the k-points) on 16 vCPUs (Intel Xeon).", "Together these used 9.1 vCPU-hours."]}}